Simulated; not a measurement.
{"formula": "Na3Li3Sc2F12", "space_group": "Ia-3d", "property": "lattice thermal conductivity", "of": {"temperature_K": 300}, "method": {"name": "the phonons' Boltzmann equation with three-phonon, four-phonon and isotope scattering, and wave-like tunnelling between branches, on forces from r²SCAN", "program": "The DFT code, phono3py 4.13 and FourPhonon 1.3, with our own scripts for the force constants", "known_error": "In our test of r²SCAN near 300 K on 7 crystals with such strongly damped phonons, it was typically a factor of 1.4 from the measured value, and mostly too low."}, "notes": ["The conductivity is a mean over directions, for the perfect lattice as it is at 0 K, whether or not that survives to this temperature.", "The force constants were fitted to the forces in 18 randomly displaced supercells, with Born charges found by perturbation theory with r²SCAN.", "The strongest bonds set the cubic forces' share, which says little of a loosely held atom.", "The carriers' medians are weighted by the heat that each mode carries, and that of the free path needn't be the product of the other two. These medians follow whichever modes still carry the heat, so more scattering can raise them.", "Branches are counted from the lowest at each wavevector.", "The phonons' mesh has 125 wavevectors, and a listed mode's share of the heat is that of all its equivalent wavevectors together. The modes nearest Γ also stand for the longer waves that the mesh misses, so their shares, and those of the lowest frequencies, depend on the mesh.", "Tunnelling between branches is in the conductivity, and is left out of the shares of the heat and of the medians.", "Wavevectors q are in the reciprocal axes of the conventional cell.", "The remaining notes are on the crystal's structure and ground state.", "The gap of a halide in r²SCAN is typically 25 to 35% too narrow, by our tests."], "caution": "Some of these results are doubtful; see the notes after them.", "structure": {"cell": {"a": 12.483}, "sites": [["Na", "24c", 0.125, 0, 0.25], ["Li", "24d", 0.375, 0, 0.25], ["Sc", "16a", 0, 0, 0], ["F", "96h", 0.0304, 0.0525, 0.6496]], "relaxed_in": "r²SCAN", "starting_structure": "a measured one from the Crystallography Open Database"}, "values": {"conductivity_W_per_m_K": 1.5, "isotopically_pure_conductivity_W_per_m_K": 1.5, "conductivity_in_100_nm_grains_W_per_m_K": 1.4, "frequency_below_which_heat_is_carried_in_100_nm_grains_cm-1": {"50%": 52, "90%": 423}, "percent_of_heat_by_the_lowest_three_branches_in_100_nm_grains": 55, "lattice_thermal_diffusivity_mm2_per_s": 0.51, "isochoric_heat_capacity_MJ_per_m3_K": 2.84, "heat_carriers": {"median_free_path_nm": 6.4, "median_speed_km_per_s": 2.6, "median_lifetime_ps": 2.3, "percent_of_heat_capacity_that_carries_half_the_heat": 0.45}, "frequency_below_which_heat_is_carried_cm-1": {"50%": 43, "90%": 418}, "percent_of_heat_by_frequency_cm-1": {"0 to 50": 54, "50 to 100": 17, "100 to 150": 5, "150 to 200": 3, "200 to 250": 3, "250 to 300": 2, "300 to 350": 1, "350 to 400": 2, "400 to 450": 8, "450 to 500": 2, "over 500": 3}, "percent_of_heat_by_branch": {"1": 25, "2": 20, "3": 15, "4": 4, "5": 1, "6": 0, "7 to 240": 36}, "modes_that_carry_the_most_heat": [{"branch": 1, "at": "q = (1/5, 1/5, 0)", "equivalent_wavevectors": 12, "frequency_cm-1": 21, "speed_km_per_s": 2.7, "lifetime_ps": 14, "percent_of_heat": 13.1}, {"branch": 3, "at": "q = (1/5, 1/5, 0)", "equivalent_wavevectors": 12, "frequency_cm-1": 39, "speed_km_per_s": 5.0, "lifetime_ps": 3.6, "percent_of_heat": 11.9}, {"branch": 2, "at": "q = (1/5, 1/5, 0)", "equivalent_wavevectors": 12, "frequency_cm-1": 22, "speed_km_per_s": 2.9, "lifetime_ps": 7.1, "percent_of_heat": 7.9}, {"branch": 2, "at": "q = (2/5, 1/5, 1/5)", "equivalent_wavevectors": 24, "frequency_cm-1": 37, "speed_km_per_s": 2.7, "lifetime_ps": 3.9, "percent_of_heat": 5.8}, {"branch": 1, "at": "q = (2/5, 1/5, 1/5)", "equivalent_wavevectors": 24, "frequency_cm-1": 37, "speed_km_per_s": 2.6, "lifetime_ps": 2.5, "percent_of_heat": 3.3}, {"branch": 1, "at": "q = (3/5, 1/5, 0)", "equivalent_wavevectors": 24, "frequency_cm-1": 44, "speed_km_per_s": 2.3, "lifetime_ps": 2.9, "percent_of_heat": 2.8}, {"branch": 4, "at": "q = (2/5, 1/5, 1/5)", "equivalent_wavevectors": 24, "frequency_cm-1": 64, "speed_km_per_s": 3.7, "lifetime_ps": 1.0, "percent_of_heat": 2.8}, {"branch": 1, "at": "q = (2/5, 0, 0)", "equivalent_wavevectors": 6, "frequency_cm-1": 29, "speed_km_per_s": 2.6, "lifetime_ps": 6.5, "percent_of_heat": 2.5}], "heat_capacity_weighted_anharmonic_linewidth_percent_of_frequency": 7.6, "that_linewidth_without_four_phonon_scattering_percent": 4.5, "cubic_forces_at_classical_thermal_displacements_percent_of_harmonic": 23, "four_phonon_percent_of_heat_carrying_phonons_scattering": 15, "tunnelling_percent_of_conductivity": 63}, "ground_state": {"method": "r²SCAN", "program": "dft", "energy_above_hull_meV_per_atom": 0, "magnetic_order": "none"}, "notes_on_the_results": {"notes": ["The conductivity would be 8% higher without four-phonon scattering, and unchanged in the relaxation-time approximation.", "Our own correction for the longest sound waves, which phono3py's mesh samples poorly, gives 6% of the conductivity.", "The grains' walls are taken to scatter every phonon. The conductivity in grains includes 0.91 W/(m K) of tunnelling, which was calculated again with the walls' scattering added to the modes' widths.", "Tunnelling isn't calculated again for the mean values without four-phonon scattering and with one isotope of each element, but is held at 0.91 W/(m K).", "By the fitted force constants, the lowest optical mode at Γ is 66 cm⁻¹, with 53% of its kinetic energy on F, 29% on Sc and 13% on Na; and the lowest mode of the waves that double the cell, at N, is 48 cm⁻¹, moving the atoms mostly across the wavevector, with 56% of its kinetic energy on F, 24% on Sc and 14% on Na. A mode can be low because its atoms are heavy, so these shares needn't show which atom is held most loosely.", "At 300 K its phonons are strongly damped. Heat then also shifts their frequencies, which is left out, and can change the value by a third or more.", "A separate calculation of its harmonic spectrum, by frozen waves, found no imaginary mode at its own wavevectors."]}, "run_times": {"this_property": ["Drawing of randomly displaced supercells: 6 s on 4 vCPUs (AMD EPYC).", "r²SCAN single point, 22 runs: from 24 s (320 atoms, 1 k-point) to 2.0 min (400 atoms, 2 k-points) on 16 vCPUs (Intel Xeon), summing to 21 min.", "r²SCAN DFPT permittivity and Born charges with their ground state (80 atoms, 3×3×3 k-mesh, further k-points of its own for the field's response): 29 s on 16 vCPUs (Intel Xeon).", "phono3py and FourPhonon, phonon Boltzmann transport with three-phonon scattering and randomly sampled four-phonon processes, after a fit of force constants to given forces (80 atoms, 125 three-phonon q-points): 14 min on 32 vCPUs (Intel Xeon).", "Together these used 13 vCPU-hours."]}}